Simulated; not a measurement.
{"formula": "KHF2", "space_group": "I4/mcm", "property": "Seebeck coefficient against doping and temperature", "of": {"carriers": "holes"}, "method": {"name": "Boltzmann equation at a constant relaxation time, on HSE06's bands with spin–orbit coupling", "program": "The DFT code and BoltzTraP2 26.3.1", "known_error": "In our only tests with gaps over 1 eV in r²SCAN, on three oxides and TiCoSb, whose gaps reach 2.2 eV, it fell short of all 14 measured coefficients, typically by a third. Our tests had bands that were fitted to HSE06's levels at fewer k-points."}, "notes": ["Each mass is that of one parabolic band with as many holes and the same conductivity or Seebeck coefficient.", "While one sign of carrier conducts, the coefficient depends on how the relaxation time changes with energy, and not on its length. The second set of values has scattering in proportion to the density of states, which in doped crystals missed measurements by more, nearly always falling short, and sometimes had the wrong sign.", "Doping only moves the Fermi level in the static crystal's bands, which is crude at 10²¹ per cm³. Phonon drag and polarons are left out, and whether the crystal can be so doped or so heated isn't calculated.", "The remaining notes are on the crystal's structure and ground state.", "The gap of a halide in r²SCAN is typically 25 to 35% too narrow, by our tests."], "caution": "Some of these results are doubtful; see the notes after them.", "values": {"net_doping_per_cm3": [1e+18, 1e+19, 1e+20, 1e+21], "seebeck_coefficient_microvolt_per_K": {"300 K": [872, 674, 476, 279], "600 K": [917, 719, 520, 321], "900 K": [935, 736, 538, 339]}, "seebeck_coefficient_with_scattering_by_density_of_states_microvolt_per_K": {"300 K": [810, 611, 415, 230], "600 K": [896, 697, 499, 302], "900 K": [925, 726, 528, 330]}, "seebeck_coefficient_by_axis_microvolt_per_K": {"a": {"300 K": [874, 675, 477, 281], "600 K": [917, 719, 520, 321], "900 K": [934, 735, 536, 337]}, "c": {"300 K": [820, 621, 423, 229], "600 K": [927, 729, 531, 336], "900 K": [994, 796, 597, 401]}}, "conductivity_over_relaxation_time_1e18_per_ohm_m_s": {"300 K": [0.0051, 0.051, 0.5, 5.0], "600 K": [0.0039, 0.039, 0.39, 3.8], "900 K": [0.0029, 0.029, 0.29, 2.8]}, "conductivity_over_relaxation_time_by_axis_1e18_per_ohm_m_s": {"a": {"300 K": [0.0074, 0.074, 0.74, 7.3], "600 K": [0.0057, 0.057, 0.57, 5.6], "900 K": [0.0042, 0.042, 0.42, 4.2]}, "c": {"300 K": [0.00036, 0.0036, 0.036, 0.33], "600 K": [0.00022, 0.0022, 0.022, 0.21], "900 K": [0.0002, 0.002, 0.02, 0.19]}}, "fermi_level_below_the_valence_band_top_eV": {"300 K": [-0.19, -0.13, -0.07, -0.01], "600 K": [-0.45, -0.33, -0.21, -0.09], "900 K": [-0.72, -0.54, -0.36, -0.18]}, "conductivity_mass_in_electron_masses": {"300 K": [5.6, 5.6, 5.6, 5.7], "600 K": [7.3, 7.3, 7.3, 7.4], "900 K": [9.7, 9.7, 9.7, 9.9]}, "seebeck_mass_in_electron_masses": {"300 K": [19, 19, 19, 19], "600 K": [13, 13, 13, 13], "900 K": [10, 10, 10, 9.9]}, "highest_power_factor_over_relaxation_time_1e10_W_per_m_K2_s": {"300 K": 39, "600 K": 39, "900 K": 33}, "doping_at_that_power_factor_per_cm3": {"300 K": 1e+21, "600 K": 1e+21, "900 K": 1e+21}, "seebeck_coefficient_at_that_power_factor_microvolt_per_K": {"300 K": 279, "600 K": 321, "900 K": 339}, "gap_of_these_bands_eV": 9.38}, "structure": {"cell": {"a": 5.615, "c": 6.731}, "sites": [["K", "4a", 0, 0, 0.25], ["H", "4d", 0, 0.5, 0], ["F", "8h", 0.1434, 0.6434, 0]], "relaxed_in": "r²SCAN", "starting_structure": "a measured one from the Crystallography Open Database"}, "ground_state": {"method": "r²SCAN", "program": "dft", "energy_above_hull_meV_per_atom": 0, "magnetic_order": "none"}, "notes_on_the_results": {"notes": ["The holes are so heavy that they may hop rather than move in bands, which the calculation assumes.", "HSE06's levels were calculated at every k-point. A rough fit to them, from r²SCAN's bands, served only to choose the first of those k-points.", "The bands have a gap of 9.38 eV, against a gap of 8.00 eV in r²SCAN with spin–orbit coupling.", "Within 0.3 eV of their top, the valence bands have maxima at Γ (one valley), at Γ (one valley, 0.04 eV lower), at the zone-boundary point k = (0, 0, 1) (one valley, 0.05 eV lower), at the zone-boundary point k = (0, 0, 1) (one valley, 0.07 eV lower) and further off at other points. Here k is in the reciprocal axes of the conventional cell. Valleys with a barrier of under 15 meV between them count as one. Where two bands cross, the interpolation can make the crossing look like a valley.", "The sums count the calculated bands' states within 1.2 eV of the band edges, with BoltzTraP2's limit on the Fermi function's argument (fd._FD_XMAX) set to 60. For the second set, our script finds the mean squared velocity at each energy in bins of 0.005 meV, on up to eight randomly shifted k-meshes.", "BoltzTraP2 interpolated the bands from 159 k-points that symmetry leaves distinct, and misses further points near the edges by about 1 meV. As a check, the sums were repeated with those further points in the interpolation, with other random shifts. That changes the given tables of Seebeck coefficients and conductivities by 1% or less, with a coefficient's size taken as at least 86 μV/K and at most 500.", "The values without an axis are for grains of all orientations side by side. It can conduct under 5% as well along c as it does at best, so the coefficient there is of little use.", "The highest power factor is sought among the dopings of 10¹⁷ to 10²¹ per cm³ that give the coefficient the carriers' own sign, and leave the Fermi level within 0.5 eV of the gap. At 300, 600 and 900 K it is still rising at one of those limits."]}, "run_times": {"this_property": ["r²SCAN+SOC single point with band energies, 3 runs (8 atoms, 5×5×5 k-mesh): from 7 s (bands at 97 k-points) to 10 s (bands at 40 k-points) on 16 vCPUs (AMD EPYC), summing to 26 s.", "r²SCAN+SOC single point with band energies, 2 runs (8 atoms, 5×5×5 k-mesh): 8 s (bands at 16 k-points) and 11 s (bands at 12 k-points) on 4 vCPUs (Intel Xeon).", "Gaussian-process model of a hybrid's correction to the bands, 4 runs: 1 to 2 s each on 4 vCPUs (AMD EPYC), summing to 7 s.", "HSE06+SOC single point with band energies, 3 runs (8 atoms, 75 k-points, light settings): from 25 s (bands at 20 k-points) to 38 s (bands at 27 k-points) on 16 vCPUs, summing to 92 s.", "HSE06+SOC single point with band energies, 2 runs (8 atoms, 75 k-points, light settings): 50 s (bands at 20 k-points) and 5.1 min (bands at 178 k-points) on 16 vCPUs (Intel Xeon).", "BoltzTraP2, band interpolation and Boltzmann transport, 2 runs (8 atoms, 11 bands): 30 s (159 irreducible k-points) and 36 s (187 irreducible k-points) on 4 vCPUs (AMD EPYC).", "BoltzTraP2, band interpolation and search for valleys (8 atoms, 11 bands, 159 irreducible k-points): 4 s on 4 vCPUs (AMD EPYC).", "Together these used 2.2 vCPU-hours."]}}